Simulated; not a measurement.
{"formula": "V3Co2Pt3", "space_group": "Pmmm", "property": "Bader charges", "method": {"name": "r²SCAN, with Bader's analysis of the density", "program": "our DFT code", "known_error": "In our tests on over 100 crystals, our DFT code's and VASP's mean charges of an element differed by 0.01 e in the median, and by about 0.3 e at most, in perchlorates, where our DFT code's match a calculation with all the electrons."}, "notes": ["Sites are numbered by element in the order of the structure's list, and are given only where an element's atoms differ by 0.05 e or more.", "A Bader charge is not an oxidation state: in a salt it's usually smaller, and in an alloy it also counts how the atoms share the space.", "Our own script averages the atoms' charges, and gives any maximum of the density on a bond between two like atoms of a non-metal or metalloid to those atoms.", "Electrons between the atoms, as in an electride, count as an atom's unless the density has a maximum there.", "The values leave out spin–orbit coupling.", "The remaining notes are on the crystal's structure and ground state.", "r²SCAN puts the magnetic metals Cr, Fe and Co too low in energy beside many of their compounds, so one that has been made can seem unstable, most of all where that element is among its competing phases.", "r²SCAN can give a metal moments that are too large, or that the real one lacks, and can choose the wrong order."], "values": {"mean_charges_e": {"V": 1.07, "Co": -0.02, "Pt": -1.06}, "charges_of_unlike_sites_e": {"V1": 0.92, "V2": 1.15, "Pt1": -0.78, "Pt2": -1.61, "Pt3": -0.8}, "mean_basin_volumes_Å3": {"V": 9.8, "Co": 11.6, "Pt": 18.0}}, "structure": {"cell": {"a": 3.764, "b": 3.772, "c": 7.486}, "sites": [["V", "1a", 0, 0, 0], ["V", "2s", 0.5, 0, 0.2438], ["Co", "2r", 0, 0.5, 0.2496], ["Pt", "1c", 0, 0, 0.5], ["Pt", "1f", 0.5, 0.5, 0], ["Pt", "1h", 0.5, 0.5, 0.5]], "relaxed_in": "r²SCAN", "starting_structure": "a calculated one from the Alexandria database"}, "ground_state": {"method": "r²SCAN", "program": "our DFT code", "energy_above_hull_meV_per_atom": 141, "magnetic_order": "antiferromagnetic"}, "run_times": {"this_property": ["Our DFT code, r²SCAN single point with Bader charges (16 atoms, 400 k-points, spin-polarised): 85 s on 16 vCPUs (AMD EPYC)."]}}